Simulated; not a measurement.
{"formula": "BaIrZnGa2", "space_group": "P4/mmm", "property": "Mössbauer parameters", "of": {"nucleus": "193Ir"}, "method": {"name": "r²SCAN", "program": "dft", "known_error": "These runs use's own PAW data, which differ from the ground state's."}, "notes": ["Spin–orbit coupling is left out, which can move the gradients at and beside Ir. In our tests it moved some heavy elements' by next to nothing, and Bi's in Bi₂Se₃ by over half.", "The line was fitted to shifts from −2.26 to +0.26 mm/s, so one outside that range may be further off."], "values": {"sites": {"Ir": {"isomer_shift_mm_per_s": 0.3, "quadrupole_splitting_mm_per_s": -0.21, "Vzz_1e21_V_per_m2": -1.38, "asymmetry": 0, "Vzz_axis": "along c (towards a neighbouring Zn)"}}}, "structure": {"cell": {"a": 4.811, "c": 4.924}, "sites": [["Ba", "1a", 0, 0, 0], ["Ir", "1d", 0.5, 0.5, 0.5], ["Zn", "1c", 0.5, 0.5, 0], ["Ga", "2e", 0, 0.5, 0.5]], "relaxed_in": "r²SCAN", "starting_structure": "a calculated one from the Open Quantum Materials Database"}, "ground_state": {"method": "r²SCAN", "program": "dft", "energy_above_hull_meV_per_atom": 0, "magnetic_order": "none"}, "notes_on_the_results": {"notes": ["The parameters are for atoms at rest. Velocities are for the γ ray of 73 keV. The splitting has the sign of eQVzz, for the ground level's tabulated quadrupole moment Q of +751 mb (Stone, IAEA, INDC(NDS)-0833, 2021).", "At Ir, a coarser mesh of k-points changes the quadrupole splitting by 0.03 mm/s.", "By Löwdin's projections in the DFT code, Ir's d orbitals hold 8.17 electrons, and dxy + dx²−y² − (dxz + dyz)/2 − dz² is −0.19, with z along the axis of Vzz. These counts move charge from anions to cations, so they compare only between sites with like neighbours, and to about 0.03 electron. A positive imbalance makes Vzz more positive, but uneven p orbitals, which aren't counted, often outweigh it.", "The isomer shift is against Ir metal, from the density at the nucleus by a straight line that is fitted to the measured shifts of 7 sites. So few sites make the known error itself unsure, and five of them are complex ions, which we calculated in salts of our own choice."]}, "run_times": {"this_property": ["r²SCAN single point with electric field gradients (5 atoms, 3,528 k-points): 67 s on 4 vCPUs (Intel Xeon).", "r²SCAN single point with electric field gradients on a coarser k-mesh as a check (5 atoms, 1,600 k-points): 20 s on 4 vCPUs (Intel Xeon).", "r²SCAN single point (5 atoms, 700 k-points, spin-polarised): 66 s on 4 vCPUs (AMD EPYC).", "Together these used 10 vCPU-minutes."]}}